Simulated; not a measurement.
{"formula": "AgNiPdO4", "space_group": "Imma", "property": "electric field gradients and quadrupole couplings", "method": {"name": "r²SCAN+U (U = 2.4 eV on Ni)", "program": "our DFT code", "known_error": "In our tests on 74 crystals, none a known magnet or with a U, 83 quadrupole couplings lay typically 10% from the measured ones, but small ones can be far off, and in four salts with nearly degenerate d orbitals Fe's Mössbauer splittings were mostly 1.6 to 3 times too large."}, "notes": ["The gradients are for atoms at rest. Vzz is the tensor's principal value of largest size. A coupling is the size of eQVzz/h, for the isotope's tabulated quadrupole moment Q (Stone, IAEA, INDC(NDS)-0833, 2021). A site's number counts its element's sites in the structure's order.", "The gradient at Ni is less sure than the known error says. In our repeats of gradients over 0.3 × 10²¹ V/m² that passed our other checks, our DFT code's and VASP's sizes differed by over a quarter at 17 of 48 sites of Ni and 12 of 44 of Ir, against 4% of all others.", "The gradients are those of the magnetic state, whose order, uneven filling of the orbitals or slight distortion can give a site a gradient or an asymmetry that the structure's symmetry forbids. Where it makes a site's atoms differ, the largest is given. An NQR line leaves out the hyperfine field of that order, which would split it.", "The remaining notes are on the crystal's structure and ground state.", "r²SCAN+U can choose the wrong magnetic order, or give one to a crystal that really has none."], "caution": "Some of these results are doubtful; see the notes after them.", "values": {"sites": {"Ag": {"Vzz_1e21_V_per_m2": -1.8, "asymmetry": 0.83}, "Ni": {"Vzz_1e21_V_per_m2": -0.84, "asymmetry": 0.35, "isotope": "61Ni", "quadrupole_coupling_size_MHz": 3.28, "highest_NQR_line_MHz": 1.67}, "Pd": {"Vzz_1e21_V_per_m2": null}, "O1": {"Vzz_1e21_V_per_m2": 4.47, "asymmetry": 0.08, "Vzz_axis": "at 70° to its shortest bond (to Ni)", "isotope": "17O", "quadrupole_coupling_size_MHz": 2.77, "highest_NQR_line_MHz": 0.829}, "O2": {"Vzz_1e21_V_per_m2": -8.6, "asymmetry": 0.5, "Vzz_axis": "along c (towards a neighbouring Ni)", "isotope": "17O", "quadrupole_coupling_size_MHz": 5.32, "highest_NQR_line_MHz": 1.53}}}, "structure": {"cell": {"a": 5.882, "b": 6.222, "c": 8.915}, "sites": [["Ag", "4e", 0, 0.25, 0.6503], ["Ni", "4c", 0.25, 0.25, 0.25], ["Pd", "4a", 0, 0, 0], ["O", "8h", 0, 0.0466, 0.2238], ["O", "8i", 0.2193, 0.25, 0.0127]], "relaxed_in": "r²SCAN+U (U = 2.4 eV on Ni)", "starting_structure": "a calculated one from the Alexandria database"}, "ground_state": {"method": "r²SCAN+U", "program": "our DFT code", "energy_above_hull_meV_per_atom": 34, "magnetic_order": "ferromagnetic"}, "notes_on_the_results": {"notes": ["In 10²¹ V/m², Vzz comes out as −2.02 (asymmetry 0.41) at Pd. That isn't given as a value, since it's what is left of large parts that cancel, on which our codes have disagreed.", "By Löwdin's projections, O1's p orbital along the axis of Vzz holds 1.58 electrons, and the two across it 1.70 each on average; O2's p orbital along the axis of Vzz holds 1.80 electrons, and the two across it 1.57 each on average. These counts move charge from anions to cations, so they compare only between sites with like neighbours, and to about 0.03 electron. In our tests such counts followed large changes of a gradient, but not always those of about 10%.", "At Ag and Ni, a coarser mesh of k-points may change the gradient by up to a quarter, or by 0.04 × 10²¹ V/m² where it is small.", "Where the asymmetry is near 1, Vzz's sign and axis say little.", "The remaining notes are on the crystal's structure and ground state.", "The electrons with a U may settle in several states, and this is the lowest that a search found in this cell.", "The crystal comes out as a metal with its U, which suits insulators: a U favours moments, and an order of charges or orbitals that would open a gap can be missed."]}, "run_times": {"this_property": ["Our DFT code, r²SCAN+U single point with electric field gradients, 2 runs (14 atoms, spin-polarised): 40 s (576 k-points) and 76 s (1,152 k-points) on 16 vCPUs (AMD EPYC).", "Our DFT code, r²SCAN+U single point (14 atoms, 576 k-points, spin-polarised): 51 s on 16 vCPUs (AMD EPYC).", "Together these used 45 vCPU-minutes."]}}